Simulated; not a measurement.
{"formula": "FrTlS4", "space_group": "P1", "property": "refractive index and optical absorption", "method": {"name": "r²SCAN+rVV10 by independent particles, moved to HSE06's gap, without excitons, local fields, phonons or spin–orbit coupling", "program": "dft", "known_error": "In our tests on 54 crystals with direct gaps over 1.2 eV, it missed the refractive index measured below the gap by 3% on average, while Abbe numbers were about a quarter too high, and absorption near the edge was often only half the measured."}, "notes": ["Local fields, which are strong in a molecule or a molecular ion, would lower the index most along its bonds, and can halve the birefringence. If p, d or f levels of Tl form a band edge, spin–orbit coupling mixes them, which can brighten a weak or forbidden transition, though not one that parity forbids, and can shrink the spread between polarisations.", "The onsets share the error of HSE06's gap. In our tests on 56 compounds of Tl, Pb or Bi, HSE06 without spin–orbit coupling missed the measured gap by 0.5 eV on average, and was usually too wide.", "Coordinates of k are in the reciprocal axes of the conventional cell.", "The remaining notes are on the crystal's structure and ground state.", "Nearly all the compounds of Fr from which the hull is built are copies of like elements' compounds, so a missing competing phase is likelier than usual.", "The gap in r²SCAN+rVV10 is typically 20 to 30% too narrow, by our tests.", "With spin–orbit coupling a gap in r²SCAN+rVV10 is usually too narrow, so it needn't be nearer the real one than the gap without."], "caution": "Some of these results are doubtful; see the notes after them.", "structure": {"cell": {"a": 5.028, "b": 5.548, "c": 6.681, "alpha": 82.13, "beta": 91.33, "gamma": 84.76}, "sites": [["Fr", "1a", 0, 0, 0], ["Tl", "1a", 0.0517, 0.3984, 0.4224], ["S", "1a", 0.4617, 0.4562, 0.8113], ["S", "1a", 0.4367, 0.7777, 0.6071], ["S", "1a", 0.5237, 0.5105, 0.1078], ["S", "1a", 0.8092, 0.8632, 0.5229]], "relaxed_in": "r²SCAN+rVV10", "starting_structure": "a guess, made by putting other elements into another crystal's structure, with its cell estimated from like compounds, by learned potentials and a fit to DFT's volumes"}, "values": {"refractive_index_at_long_wavelengths": 2.38, "electronic_permittivity": 5.67, "refractive_index_at_589_nm": 2.72, "refractive_index_at_589_nm_by_polarisation": {"at 32° from b": 2.43, "at 44° from a": 2.76, "at 53° from a": 2.94}, "birefringence_at_long_wavelengths": 0.342, "birefringence_at_589_nm": 0.51, "abbe_number": null, "onset_of_direct_absorption_at_1_per_μm_eV": 2.25, "onset_above_band_gap_eV": 0.1, "onset_of_direct_absorption_at_10_per_μm_eV": 2.46, "direct_absorption_at_589_nm_per_μm": 0, "efficiency_of_an_ideal_solar_cell_0.5_μm_thick_by_direct_absorption_percent": 16.4}, "ground_state": {"method": "r²SCAN+rVV10", "program": "dft", "energy_above_hull_meV_per_atom": 37, "magnetic_order": "none"}, "notes_on_the_results": {"notes": ["Every transition is moved up by 0.60 eV, which makes the least direct gap 2.25 eV, as in HSE06. The band gap in HSE06 is 2.15 eV, and without phonons nothing is absorbed between the two.", "The transition across r²SCAN+rVV10's least direct gap, at a point near k = (0.45, 0.11, 0.47), is weak: its Kane energy 2|p|²/m is 0.78 eV, as a mean over polarisations. The first transition at that point whose mean Kane energy is 1 eV or more lies 1.81 eV higher.", "Some polarisation reaches 1 per μm at 2.25 eV, and at 2.38 eV all of them do, a spread of 0.13 eV. The first polarisation lies at 22° from a and the last at 30° from b, 89° apart.", "Up to 9 eV, the mean ε₂, smoothed by 0.1 eV, has 7 peaks, of which the lowest in energy and the most prominent are 4.6 at 3.1 eV, 5.1 at 4.8 eV, 5.1 at 6.6 eV and 5.0 at 7.3 eV.", "The mean index rises by 0.2454 from 656 to 486 nm, for an Abbe number of 7.0, which doesn't count, since the crystal absorbs at or near those wavelengths.", "Sunlight (AM1.5G) offers 11.4 mA/cm² above the band gap of 2.15 eV, of which a film 500 nm thick on a mirror, with no reflection at its front, absorbs 9.6 by direct transitions. With only the radiative loss of a perfect absorber with that gap, a film's efficiency would be 16.4%.", "Spin–orbit coupling, which is left out, narrows the least direct gap by 0.19 eV, and may move the onsets by as much. The absorption at 589 nm could then be much stronger.", "The remaining notes are on the crystal's structure and ground state.", "The crystal's relaxation moved far from the starting structure."]}, "run_times": {"this_property": ["HSE06 single point with band energies (6 atoms, 48 k-points, bands at 10 k-points): 10 s on 16 vCPUs (AMD EPYC).", "r²SCAN+rVV10 single point with independent-particle optics, 2 runs (6 atoms, 90 k-points): 55 s (1 k-point for the optics, 13 empty bands) and 8.4 min (33 empty bands, k·p interpolation between the k-points) on 4 vCPUs (Intel Xeon).", "Together these used 40 vCPU-minutes."]}}